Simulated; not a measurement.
{"formula": "Sr2CaIrO6", "space_group": "Fm-3m", "property": "orbital make-up of the electronic states", "method": {"name": "r²SCAN, with Löwdin's projections of the states", "program": "our DFT code", "known_error": "In our tests on 61 crystals, our DFT code and VASP agreed within 0.05 eV on a centre and 1 point on a share nine times in ten, but another choice of orbitals often changes a share by 10 to 60% of itself, and typically moves a centre by 0.1 eV, or by 0.3 for an early metal's d and 0.7 for a metal's p."}, "notes": ["Our DFT code projects the states on free atoms' orbitals, made orthogonal by Löwdin's method, and our own script averages over energy, so counts and shares are approximate.", "A shell's centre is the mean energy of the middle 80% of its filled states, over all its element's atoms, and its marks are the means around their 10% and 90% points. Its count includes its share of the bonds, so a formally empty shell has one too.", "What a shell has below the lowest energy that is counted, as in the 2s bands of N, O and F, is left out, so its count can be short.", "Energies are from the valence-band top, and states are counted down to −12 eV. A shell may have gaps between its marks, so its centre is a mean and needn't be a level. Weight in a distant band can pull a mark far out, and the centre too.", "The shares of the highest filled and the lowest empty state are means over any states that are degenerate with them. Those within 0.3 eV can differ, since a flatter band nearby can outweigh that state.", "The rest of the states lies in shells that aren't named, such as most elements' outer s, or in no orbital, as between the atoms. Most metals' empty p shells aren't projected on, so their neighbours' counts and shares take in part of that weight.", "The empty d shells of Sr and Ca are projected on for the shares, and not for the counts.", "The d shells of Sr and Ca are wide enough to take in part of the neighbours' states, so their weight in the filled states can be too high.", "These states are calculated without spin–orbit coupling, which would split Ir 5d.", "The remaining notes are on the crystal's structure and ground state.", "The magnetic orders were compared without spin–orbit coupling, which is strong on Ir, and can change which is lowest.", "r²SCAN can choose the wrong magnetic order, or give one to a crystal that really has none."], "caution": "The crystal's structure or ground state is in some doubt; see the notes after the results.", "values": {"filled_shells": {"Ir 5d": {"electrons_per_atom": 5.9, "centre_eV": -5.38, "lower_mark_eV": -6.6, "upper_mark_eV": -0.5}, "O 2p": {"electrons_per_atom": 5.1, "centre_eV": -2.82, "lower_mark_eV": -5.9, "upper_mark_eV": -1.0}}, "shares_within_0.3_eV_of_the_valence_band_top_percent": {"O 2p": 59, "Ir 5d": 36, "Sr 4d": 3, "the rest": 2}, "shares_within_0.3_eV_of_the_conduction_band_bottom_percent": {"Ir 5d": 53, "O 2p": 33, "Ca 3d": 7, "Sr 4d": 5, "the rest": 3}, "shares_of_the_highest_filled_state_percent": {"O 2p": 60, "Ir 5d": 36, "Sr 4d": 3, "the rest": 1}, "shares_of_the_lowest_empty_state_percent": {"Ir 5d": 55, "O 2p": 26, "Ca 3d": 9, "Sr 4d": 6, "the rest": 3}}, "structure": {"cell": {"a": 8.22}, "sites": [["Sr", "8c", 0.25, 0.25, 0.25], ["Ca", "4a", 0, 0, 0], ["Ir", "4b", 0.5, 0.5, 0.5], ["O", "24e", 0.2678, 0, 0]], "relaxed_in": "r²SCAN", "starting_structure": "a calculated one from the Open Quantum Materials Database"}, "ground_state": {"method": "r²SCAN", "program": "our DFT code", "energy_above_hull_meV_per_atom": 49, "magnetic_order": "antiferromagnetic"}, "notes_on_the_results": {"notes": ["The remaining notes are on the crystal's structure and ground state.", "The crystal lies 49 meV per atom above another structure of this formula, one from the Materials Project in space group P2_1/c.", "Without a U, the gap in r²SCAN of a compound with moments on an open d shell can be several times too narrow."]}, "run_times": {"this_property": ["Our DFT code, r²SCAN single point with density of states, 2 runs (20 atoms, 100 k-points, 700-point k-mesh for the density of states, spin-polarised): 62 to 64 s each on 16 vCPUs (Intel Xeon).", "Of these, the runs added for the analysis of the shells (methods run: r²SCAN) used 17 vCPU-minutes.", "Of these, the runs added for the analysis of the band edges (methods run: r²SCAN) used 17 vCPU-minutes.", "A calculation may also rest on runs that weren't added for it."]}}